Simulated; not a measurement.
{"formula": "Pt5InBi", "space_group": "P4/mmm", "property": "orbital make-up of the electronic states", "method": {"name": "r²SCAN, with Löwdin's projections of the states", "program": "our DFT code", "known_error": "In our tests on 61 crystals, our DFT code and VASP agreed within 0.05 eV on a centre and 1 point on a share nine times in ten, but another choice of orbitals often changes a share by 10 to 60% of itself, and typically moves a centre by 0.1 eV, or by 0.3 for an early metal's d and 0.7 for a metal's p."}, "notes": ["Our DFT code projects the states on free atoms' orbitals, made orthogonal by Löwdin's method, and our own script averages over energy, so counts and shares are approximate.", "A shell's centre is the mean energy of the middle 80% of its filled states, over all its element's atoms, and its marks are the means around their 10% and 90% points. Its count includes its share of the bonds, so a formally empty shell has one too.", "Energies are from the Fermi level, and states are counted down to −12 eV, or −17 for In 5s, In 5p, Bi 6s and Bi 6p. A shell may have gaps between its marks, so its centre is a mean and needn't be a level. Weight in a distant band can pull a mark far out, and the centre too.", "Densities of states are of both spins, and are converged to about 5%, except beside narrow peaks and in dips. Those at the Fermi level are averaged over about 0.1 eV, so beside a steep edge they take in its tail.", "The rest of the states lies in shells that aren't named, such as most elements' outer s, or in no orbital, as between the atoms. Most metals' empty p shells aren't projected on, so their neighbours' counts and shares take in part of that weight.", "These states are calculated without spin–orbit coupling, which would split Bi 6p, In 5p and Pt 5d."], "values": {"filled_shells": {"Pt 5d": {"electrons_per_atom": 9.0, "centre_eV": -3.22, "lower_mark_eV": -5.5, "upper_mark_eV": -1.2}, "In 5s": {"electrons_per_atom": 1.1, "centre_eV": -7.04, "lower_mark_eV": -9.2, "upper_mark_eV": -1.1}, "In 5p": {"electrons_per_atom": 2.1, "centre_eV": -4.91, "lower_mark_eV": -7.5, "upper_mark_eV": -1.6}, "Bi 6s": {"electrons_per_atom": 1.7, "centre_eV": -11.88, "lower_mark_eV": -12.7, "upper_mark_eV": -5.7}, "Bi 6p": {"electrons_per_atom": 3.2, "centre_eV": -4.24, "lower_mark_eV": -6.7, "upper_mark_eV": -1.0}}, "states_at_the_fermi_level_per_eV_per_atom": 0.32, "mean_states_per_eV_per_atom_in_ranges_from_the_fermi_level": {"−1.5 to 0 eV": 0.71, "−0.3 to 0 eV": 0.26, "0 to 0.3 eV": 0.39, "0 to 1.5 eV": 0.41}, "shares_at_the_fermi_level_percent": {"Pt 5d": 68, "In 5p": 9, "Bi 6p": 7, "Bi 6s": 4, "In 5s": 1, "the rest": 10}, "states_at_the_fermi_level_per_eV_per_atom_of_its_element": {"Pt 5d": 0.3, "In 5s": 0.029, "In 5p": 0.2, "Bi 6s": 0.094, "Bi 6p": 0.15}}, "structure": {"cell": {"a": 4.022, "c": 7.87}, "sites": [["Pt", "1a", 0, 0, 0], ["Pt", "4i", 0, 0.5, 0.2524], ["In", "1c", 0.5, 0.5, 0], ["Bi", "1b", 0, 0, 0.5]], "relaxed_in": "r²SCAN", "starting_structure": "a calculated one from the Alexandria database"}, "ground_state": {"method": "r²SCAN", "program": "our DFT code", "energy_above_hull_meV_per_atom": 56, "magnetic_order": "none"}, "notes_on_the_results": {"notes": ["Within 1.5 eV of the Fermi level the density of states, per eV and atom and averaged over about 0.1 eV, is highest (1.16) at the lower end of that range. Within 1.5 eV of the Fermi level it is lowest (0.26) at −0.10 eV."]}, "run_times": {"this_property": ["Our DFT code, r²SCAN single point with density of states (7 atoms, 405 k-points, 2,304-point k-mesh for the density of states): 40 s on 4 vCPUs (AMD EPYC)."]}}